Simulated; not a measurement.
{"formula": "Sc2Co5SiB2", "space_group": "P4/mbm", "property": "relaxed structure and formation energy", "method": {"name": "r²SCAN", "program": "dft", "known_error": "On magnetic metals in our tests, it missed measured formation enthalpies by 0.08 eV per atom and volumes by 2% on average. Its competing phases and elements may have used any of our builds. Put on one zero, their energies agreed within 0.13 meV per atom in nine of ten, but about one magnetic run in fifty ended in another state."}, "notes": ["A learned potential took the relaxation's first steps, and DFT finished it. No distortion of lower symmetry was looked for, except any that an order of spins or orbitals brings, so the crystal may be unstable against one.", "The hull is built from a list of measured and predicted phases of these elements, in the same method. Most of those were relaxed by a learned potential and then loosely by DFT, which in a few left the potential's cell as it was.", "In our tests the cohesive energies of 22 transition metals missed by 0.4 eV per atom on average, and a compound carries its elements' errors in proportion.", "The states at the Fermi level are averaged over about 0.1 eV.", "A label such as Co1 counts that element's sites, in the structure's order.", "Our list of phases has no other structure of this formula, so none was compared.", "r²SCAN puts the magnetic metals Cr, Fe and Co too low in energy beside many of their compounds, so one that has been made can seem unstable, most of all where that element is among its competing phases. In our tests, the formation energies of CoSb, Co₂P, Zr₂Co, HfCo₂, FeGe, FeSi and Cr₃Si lay about 0.1 to 0.2 eV per atom above measured ones, but those of Pt's alloys with Cr or Fe (CrPt₃, FePt, FePt₃ and Fe₃Pt) lay about as far below."], "caution": "Some of these results are doubtful; see the notes after them.", "structure": {"cell": {"a": 8.634, "c": 2.883}, "sites": [["Sc", "4g", 0.176, 0.676, 0], ["Co", "2c", 0, 0.5, 0.5], ["Co", "8j", 0.0682, 0.2164, 0.5], ["Si", "2a", 0, 0, 0], ["B", "4g", 0.3788, 0.8788, 0]], "relaxed_in": "r²SCAN", "before_relaxation": {"source": "a calculated one from the Alexandria database", "space_group": "P4/mbm", "cell": {"a": 8.624, "c": 2.949}, "sites": [["Sc", "4g", 0.176, 0.676, 0], ["Co", "2c", 0, 0.5, 0.5], ["Co", "8j", 0.0684, 0.2172, 0.5], ["Si", "2a", 0, 0, 0], ["B", "4g", 0.3792, 0.8792, 0]]}}, "values": {"formation_energy_eV_per_atom": -0.529, "energy_above_hull_meV_per_atom": 0, "cohesive_energy_eV_per_atom": 5.4, "band_gap_eV": 0.0, "states_at_fermi_level_per_eV_per_atom": 0.25, "unenhanced_sommerfeld_coefficient_mJ_per_K2_per_mol_of_atoms": 0.58, "density_g_per_cm3": 6.71, "volume_Å3_per_atom": 10.75, "magnetic_order": "ferromagnetic", "kind_of_order_is_decided_in_this_method": false, "net_moment_μB_per_formula_unit": 1.08, "dimensions_of_bonding": 3, "is_polar": false, "nearest_neighbours_Å": {"Co–B": 2.06, "Co–Si": 2.43, "Sc–B": 2.48}, "neighbours": {"Sc": "3 B (1 at 2.48 and 2 at 2.61 Å), 10 Co (2 at 2.59, 4 at 2.66 and 4 at 2.72 Å) and 2 Sc at 2.88 Å", "Co1": "4 B at 2.07 Å, 4 Co at 2.52 Å and 4 Sc at 2.59 Å", "Co2": "2 B at 2.06 Å (89° apart), 2 Si at 2.43 Å, 4 Co (1 at 2.52, 1 at 2.63 and 2 at 2.77 Å) and 4 Sc (2 at 2.66 and 2 at 2.72 Å)", "Si": "8 Co at 2.43 Å [cube]", "B": "6 Co (4 at 2.06 and 2 at 2.07 Å) and 3 Sc (1 at 2.48 and 2 at 2.61 Å)"}, "shortest_distances_of_other_pairs_Å": {"Si–Si": 2.88, "Sc–Si": 3.18}, "lowest_mixture_of_other_formulas": [{"formula": "ScCo2B2", "space_group": "I4/mmm", "share_of_atoms": 0.5, "formation_energy_eV_per_atom": -0.562, "structure_is_by_analogy": true}, {"formula": "Sc6Co16Si7", "space_group": "Fm-3m", "share_of_atoms": 0.414, "formation_energy_eV_per_atom": -0.541, "structure_is_from": "the Materials Project"}, {"formula": "ScCo2", "space_group": "Fd-3m", "share_of_atoms": 0.043, "formation_energy_eV_per_atom": -0.275, "structure_is_from": "the Materials Project"}, {"formula": "Co", "share_of_atoms": 0.043}], "energy_above_that_mixture_meV_per_atom": -12}, "notes_on_the_results": {"notes": ["The formation energy is relative to hcp Sc (ferromagnetic in r²SCAN, unlike the real metal; the moments lower that metal by about 40 meV per Sc atom), ferromagnetic fcc Co (lower in r²SCAN than its usual form), diamond Si and α-rhombohedral B.", "The relaxed crystal is itself among the listed phases, one from Alexandria.", "The magnetic order is undecided, since the lowest states are too close to rank with confidence. DFT often gives a metal weak moments that the real one lacks, so this one's may not be real.", "Its electrons could fill whole bands, but these overlap the next by at least 1.42 eV."]}, "run_times": {"relaxation_and_ground_state": ["The learned potential PET-OMat, first guess at the structure, which DFT may not use (20 atoms): 8 s on 4 vCPUs (Intel Xeon).", "r²SCAN single point, 2 runs (20 atoms): 14 s (224 k-points, light settings) and 19 s (40 k-points, spin-polarised) on 4 vCPUs (AMD EPYC).", "r²SCAN single point, 71 runs (spin-polarised): from 13 s to 3.4 min (both of those: 20 atoms, 224 k-points, light settings) on 16 vCPUs, summing to 67 min.", "r²SCAN relaxation, 4 runs (20 atoms, 162 k-points, spin-polarised): from 28 s (5 steps) to 50 s (4 steps) on 16 vCPUs (AMD EPYC), summing to 2.5 min.", "r²SCAN single point, 13 runs (spin-polarised, light settings): from 75 s (40 atoms, 128 k-points) to 20 min (20 atoms, 224 k-points) on 16 vCPUs (AMD EPYC), summing to 2.3 h.", "r²SCAN single point with band energies, 2 runs (20 atoms, 384 k-points, spin-polarised): 27 s (bands at 20 k-points) and 38 s (bands at 133 k-points) on 16 vCPUs (AMD EPYC).", "Together these used 55 vCPU-hours."]}}